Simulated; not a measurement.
{"formula": "Zn7P10", "space_group": "Fdd2", "property": "orbital make-up of the electronic states", "method": {"name": "r²SCAN, with Löwdin's projections of the states", "program": "our DFT code", "known_error": "In our tests on 61 crystals, our DFT code and VASP agreed within 0.05 eV on a centre and 1 point on a share nine times in ten, but another choice of orbitals often changes a share by 10 to 60% of itself, and typically moves a centre by 0.1 eV, or by 0.3 for an early metal's d and 0.7 for a metal's p."}, "notes": ["Our DFT code projects the states on free atoms' orbitals, made orthogonal by Löwdin's method, and our own script averages over energy, so counts and shares are approximate.", "A shell's centre is the mean energy of the middle 80% of its filled states, over all its element's atoms, and its marks are the means around their 10% and 90% points. Its count includes its share of the bonds, so a formally empty shell has one too.", "In our tests against measurement (in arXiv:1505.05245 and arXiv:2007.11150), r²SCAN put the d states of Zn and Cd 1.6 to 3.2 eV too high.", "Energies are from the valence-band top, and states are counted down to −17 eV. A shell may have gaps between its marks, so its centre is a mean and needn't be a level. Weight in a distant band can pull a mark far out, and the centre too.", "The shares of the highest filled and the lowest empty state are means over any states that are degenerate with them. Those within 0.3 eV can differ, since a flatter band nearby can outweigh that state.", "The remaining notes are on the crystal's structure and ground state.", "The gap in r²SCAN is typically 20 to 30% too narrow, by our tests."], "caution": "Some of these results are doubtful; see the notes after them.", "values": {"filled_shells": {"Zn 3d": {"electrons_per_atom": 10.0, "centre_eV": -6.82, "lower_mark_eV": -7.2, "upper_mark_eV": -6.2}, "P 3p": {"electrons_per_atom": 4.0, "centre_eV": -3.35, "lower_mark_eV": -8.2, "upper_mark_eV": -0.7}}, "shares_within_0.3_eV_of_the_valence_band_top_percent": {"P 3p": 85, "Zn 3d": 4, "the rest": 12}, "shares_within_0.3_eV_of_the_conduction_band_bottom_percent": {"P 3p": 40, "Zn 3d": 1, "the rest": 59}, "shares_of_the_highest_filled_state_percent": {"P 3p": 86, "Zn 3d": 4, "the rest": 10}, "shares_of_the_lowest_empty_state_percent": {"P 3p": 36, "Zn 3d": 1, "the rest": 64}}, "structure": {"cell": {"a": 21.507, "b": 26.074, "c": 4.36}, "sites": [["Zn", "8a", 0, 0, 0], ["Zn", "16b", 0.0002, 0.2019, 0.4709], ["Zn", "16b", 0.1117, 0.2896, 0.6666], ["Zn", "16b", 0.1204, 0.4226, 0.2698], ["P", "16b", 0.036, 0.1376, 0.821], ["P", "16b", 0.0416, 0.0611, 0.6375], ["P", "16b", 0.0439, 0.4402, 0.8615], ["P", "16b", 0.0497, 0.3696, 0.5967], ["P", "16b", 0.0798, 0.2482, 0.2149]], "relaxed_in": "r²SCAN", "starting_structure": "a calculated one from the Materials Cloud three-dimensional crystals database, as copied in the data set Massive Atomic Diversity"}, "ground_state": {"method": "r²SCAN", "program": "our DFT code", "energy_above_hull_meV_per_atom": 71, "magnetic_order": "none"}, "notes_on_the_results": {"notes": ["The rest of the states lies in shells that aren't named, such as most elements' outer s, or in no orbital, as between the atoms. At the conduction-band bottom it is so large that the named shells are a poor description. Most metals' empty p shells aren't projected on, so their neighbours' counts and shares take in part of that weight."]}, "run_times": {"this_property": ["Our DFT code, r²SCAN single point with density of states (34 atoms, 6×6×6 k-mesh, 13×13×13 k-mesh for the density of states): 16 min on 16 vCPUs (AMD EPYC)."]}}